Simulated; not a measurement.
{"formula": "SrMgAg2Al2", "space_group": "P-3m1", "property": "orbital make-up of the electronic states", "method": {"name": "r²SCAN, with Löwdin's projections of the states", "program": "our DFT code", "known_error": "In our tests on 61 crystals, our DFT code and VASP agreed within 0.05 eV on a centre and 1 point on a share nine times in ten, but another choice of orbitals often changes a share by 10 to 60% of itself, and typically moves a centre by 0.1 eV, or by 0.3 for an early metal's d and 0.7 for a metal's p."}, "notes": ["Our DFT code projects the states on free atoms' orbitals, made orthogonal by Löwdin's method, and our own script averages over energy, so counts and shares are approximate.", "A shell's centre is the mean energy of the middle 80% of its filled states, over all its element's atoms, and its marks are the means around their 10% and 90% points. Its count includes its share of the bonds, so a formally empty shell has one too.", "Energies are from the Fermi level, and states are counted down to −12 eV, or −17 for Al 3p. A shell may have gaps between its marks, so its centre is a mean and needn't be a level. Weight in a distant band can pull a mark far out, and the centre too.", "Densities of states are of both spins, and are converged to about 5%, except beside narrow peaks and in dips. Those at the Fermi level are averaged over about 0.1 eV, so beside a steep edge they take in its tail.", "The rest of the states lies in shells that aren't named, such as most elements' outer s, or in no orbital, as between the atoms. Most metals' empty p shells aren't projected on, so their neighbours' counts and shares take in part of that weight.", "The empty d shell of Sr is projected on for the shares, and not for the counts.", "The d shell of Sr is wide enough to take in part of the neighbours' states, so its weight at the Fermi level can be too high."], "structure": {"cell": {"a": 4.534, "c": 7.574}, "sites": [["Sr", "1a", 0, 0, 0], ["Mg", "1b", 0, 0, 0.5], ["Ag", "2d", "1/3", "2/3", 0.3199], ["Al", "2d", "1/3", "2/3", 0.6896]], "relaxed_in": "r²SCAN", "starting_structure": "a calculated one from the Alexandria database"}, "values": {"filled_shells": {"Ag 4d": {"electrons_per_atom": 9.8, "centre_eV": -5.61, "lower_mark_eV": -6.3, "upper_mark_eV": -4.8}, "Al 3p": {"electrons_per_atom": 2.9, "centre_eV": -2.34, "lower_mark_eV": -6.0, "upper_mark_eV": -0.4}}, "states_at_the_fermi_level_per_eV_per_atom": 0.37, "mean_states_per_eV_per_atom_in_ranges_from_the_fermi_level": {"−1.5 to 0 eV": 0.41, "−0.3 to 0 eV": 0.34, "0 to 0.3 eV": 0.37, "0 to 1.5 eV": 0.37}, "shares_at_the_fermi_level_percent": {"Al 3p": 52, "Sr 4d": 26, "Ag 4d": 4, "the rest": 18}, "states_at_the_fermi_level_per_eV_per_atom_of_its_element": {"Sr 4d": 0.58, "Ag 4d": 0.049, "Al 3p": 0.58}}, "ground_state": {"method": "r²SCAN", "program": "our DFT code", "energy_above_hull_meV_per_atom": 32, "magnetic_order": "none"}, "notes_on_the_results": {"notes": ["Within 1.5 eV of the Fermi level the density of states, per eV and atom and averaged over about 0.1 eV, is highest (0.45) at +1.45 eV. Within 1.5 eV of the Fermi level it is lowest (0.30) at +1.05 eV."]}, "run_times": {"this_property": ["Our DFT code, r²SCAN single point with density of states, 2 runs (6 atoms, 405 k-points, 2,601-point k-mesh for the density of states): 11 to 13 s each on 16 vCPUs (AMD EPYC).", "Of these, the runs added for the analysis of the shells (methods run: r²SCAN) used 3.5 vCPU-minutes.", "Of these, the runs added for the analysis of the Fermi level (methods run: r²SCAN) used 2.9 vCPU-minutes.", "A calculation may also rest on runs that weren't added for it."]}}